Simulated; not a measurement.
{"formula": "YSn2Bi", "space_group": "P4/mmm", "property": "band gap", "method": {"name": "HSE06, without phonons or spin–orbit coupling, but for the values that name the coupling", "program": "dft", "known_error": "In our tests HSE06 closed several narrow gaps, of up to 0.3 eV, and an optical one of 0.75 eV. A zero can also be false where the real crystal has a lower symmetry."}, "structure": {"cell": {"a": 4.586, "c": 5.147}, "sites": [["Y", "1a", 0, 0, 0], ["Sn", "2e", 0, 0.5, 0.5], ["Bi", "1c", 0.5, 0.5, 0]], "relaxed_in": "r²SCAN+rVV10", "starting_structure": "a calculated one from the Alexandria database"}, "values": {"band_gap_eV": 0.0, "band_gap_with_spin_orbit_eV": 0.0}, "ground_state": {"method": "r²SCAN+rVV10", "program": "dft", "energy_above_hull_meV_per_atom": 164, "band_gap_eV": 0.0, "band_gap_with_spin_orbit_eV": 0.0, "magnetic_order": "none"}, "notes_on_the_results": {"notes": ["When HSE06 is made self-consistent with spin–orbit coupling, there is still no gap."]}, "run_times": {"this_property": ["HSE06 single point with band energies (4 atoms, 216 k-points, bands at 5 k-points): 14 s on 16 vCPUs (AMD EPYC).", "r²SCAN+SOC single point with band energies (4 atoms, 250 k-points, with a search for the band edges over many further k-points): 6 s on 16 vCPUs (AMD EPYC).", "HSE06+SOC single point with band energies (4 atoms, 216 k-points, bands at 1 k-point): 73 s on 16 vCPUs (AMD EPYC).", "r²SCAN single point, 2 runs (4 atoms): 5 s (5×5×5 k-mesh) and 17 s (1,800 k-points) on 4 vCPUs (AMD EPYC).", "r²SCAN single point with band energies (4 atoms, 392 k-points, bands at 193 k-points): 12 s on 4 vCPUs (AMD EPYC).", "Together these used 27 vCPU-minutes."]}}